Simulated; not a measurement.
{"formula": "ZrTiCo2Ir2Zn2", "space_group": "P-4m2", "property": "altermagnetism and spin splitting", "method": {"name": "r²SCAN", "program": "dft", "known_error": "Its classing of a given order agreed with a second analysis for all 137 antiferromagnets in our tests, so it is as sure as the calculated order and structure."}, "notes": ["In the calculated order, spins are opposed in half of the Co–Co pairs at 4.22 Å and in half at 4.25 Å. The real crystal's pattern can be another.", "The values leave out spin–orbit coupling.", "The remaining notes are on the crystal's structure and ground state.", "r²SCAN puts the magnetic metals Cr, Fe and Co too low in energy beside many of their compounds, so one that has been made can seem unstable, most of all where that element is among its competing phases.", "r²SCAN can give a metal moments that are too large, or that the real one lacks, and can choose the wrong order."], "structure": {"cell": {"a": 4.247, "c": 6.272}, "sites": [["Zr", "1a", 0, 0, 0], ["Ti", "1c", 0.5, 0.5, 0.5], ["Co", "2g", 0, 0.5, 0.264], ["Ir", "2g", 0, 0.5, 0.7368], ["Zn", "1b", 0.5, 0.5, 0], ["Zn", "1d", 0, 0, 0.5]], "relaxed_in": "r²SCAN", "starting_structure": "a calculated one from the Open Quantum Materials Database"}, "values": {"is_altermagnet": false, "largest_spin_moment_within_a_sphere_μB": 1.25, "best_other_order_less_best_altermagnet_meV_per_magnetic_atom": -9.7}, "ground_state": {"method": "r²SCAN", "program": "dft", "energy_above_hull_meV_per_atom": 67, "magnetic_order": "antiferromagnetic"}, "notes_on_the_results": {"notes": ["It isn't an altermagnet, since a translation takes one spin's atoms to the other's, which makes the two spins' bands the same at every k-point. Of the orders that were searched, the best altermagnet lies 9.7 meV per Co higher. That compares the best order of each sort on the structure and k-points of the search's rougher runs, and so leaves out what each gains by relaxing."]}}